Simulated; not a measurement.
{"molecule": "Ir(acac)(CO)", "what": "The cross section and rate for the ionisation of (acetylacetonato)(carbonyl)iridium by electrons, with its polarisability, in the gas", "formula": "C6H7IrO3", "ligands": {"acac": "acetylacetonato", "CO": "carbonyl"}, "about": "Each species is calculated as one molecule in vacuum, in its lowest form found. Molecules are chosen to fill series, and some have never been made.", "series": ["The ions of M(acac)(CO), in the gas", "The ions of Ir(CO)X, in the gas", "The ions of Ir(acac)L (L neutral), in the gas", "The ions of Ir(acac)(CO)ₙ, in the gas"], "method": {"structure": "The lowest form found of the neutral, a singlet, from starts that the learned potential OrbMol-v2 proposed. It was relaxed in ωB97X-D3(BJ), in PySCF.", "cross_section": "The binary-encounter-Bethe (BEB) model of Kim and Rudd (Phys. Rev. A 50, 3954), a formula with no fitted constant, on the binding and kinetic energies of Hartree–Fock orbitals from PySCF 2.15.1. Those are in def2-TZVP. The level with the largest share (100%) of the orbital that ωB97X-D3(BJ)'s ion lacks is moved to ωB97M-V's vertical ionisation energy, as is any that lies above that, and the others keep Hartree–Fock's energies, which are often too deep. The rates depend strongly on those levels, so they're rougher than the peak. It's the total over all the ions that a collision gives, but leaves out excitation followed by autoionisation. Orbitals of like energies are listed together. Atoms beyond Ne have that basis uncontracted, and SBKJC core potentials, after Huo and Kim (Chem. Phys. Lett. 319, 576). Ionisation from those cores is left out.", "on_G₀W₀'s_levels": "The same sum, on ωB97X-D3(BJ)'s orbitals in that basis, with their binding energies from PySCF's G₀W₀ (density-fitted, by analytic continuation), and with no level moved. Each estimates a band of the photoelectron spectrum, without spin–orbit coupling, though beyond about 20 eV a real band often breaks up into satellites. Levels that DFT puts deeper than 40 eV only keep DFT's energies, and are marked so. A level's make-up is Löwdin's, in the free atoms' orbitals.", "dipole_and_polarisability": "ωB97M-V without its VV10 term, in PySCF, with all electrons in x2c-TZVPPall and diffuse functions. The polarisability is the electronic part alone, from the dipole in small static fields."}, "checks_against_measurements": ["On 1 measured peak cross section of a transition metal's compound, BEB on Hartree–Fock's levels is off by 0.30 Å² (2.0%), but that is too few to judge. BEB on G₀W₀'s levels is off by 9.7%.", "The rates, and the cross sections away from the peak, aren't checked.", "On 23 measured first photoelectron bands of transition metals' compounds (mostly closed shells), G₀W₀ is off by a mean of 0.25 eV (2.6%) and at most 0.7 eV, which passes the limit of 5% that was set beforehand. Their deeper levels aren't checked.", "On 16 measured polarisabilities (of hydrides, halides, three metallocenes and OsO4), ωB97M-V is off by a mean of 0.31 Å³ (3.6%), which passes the limit of 6% that was set beforehand, as do its trends. It had no case like this one, so this counts as unchecked."], "vertical_ionisation_energy_eV": {"ωB97M-V": 7.51, "PBE0-D3(BJ)": 7.52, "r²SCAN-D4": 7.55, "B2GP-PLYP-D3(BJ)": 7.75}, "Hartree–Fock_orbitals_[binding_eV,kinetic_eV,electrons]": [[8.6, 47.5, 2, "moved to the ionisation energy"], [9.1, 50.3, 2], [9.6, 57.9, 2], [10.3, 44.3, 2], [10.6, 62.9, 2], [12.6, 57.2, 2], [13.7, 54.2, 2], [14.6, 45.0, 2], [14.9, 38.2, 2], [15.2, 33.1, 2], [15.6, 41.5, 2], [15.7, 32.6, 2], [16.6, 38.0, 2], [16.8, 48.0, 6], [17.2, 34.2, 2], [17.6, 52.7, 2], [18.6, 38.9, 2], [19.4, 50.4, 2], [20.6, 60.1, 2], [21.7, 58.0, 2], [22.4, 47.8, 2], [26.4, 37.6, 2], [27.9, 40.4, 2], [29.4, 44.9, 2], [38.0, 70.6, 4], [40.0, 76.9, 2], [65.7, 59.9, 6], [113.0, 45.6, 2], [307.3, 436.0, 12], [560.3, 794.4, 6]], "BEB_cross_section_Å²": {"8 eV": 0.0947, "10 eV": 0.647, "12 eV": 1.75, "15 eV": 3.54, "20 eV": 7.61, "30 eV": 14.4, "50 eV": 20.6, "70 eV": 22.3, "100 eV": 22.2, "200 eV": 18.3, "500 eV": 11.1, "1000 eV": 6.83}, "its_peak": {"eV": 82, "Å²": 22.5}, "BEB_rate_coefficient_for_Maxwellian_electrons_m³_per_s": {"kT = 2 eV": {"value": 9.2e-16, "with_the_methods'_highest_and_lowest_ionisation_energies": [8.4e-16, 9.2e-16]}, "kT = 3 eV": {"value": 5.6e-15, "with_the_methods'_highest_and_lowest_ionisation_energies": [5.4e-15, 5.6e-15]}, "kT = 5 eV": {"value": 3.1e-14, "with_the_methods'_highest_and_lowest_ionisation_energies": [3e-14, 3.1e-14]}, "kT = 10 eV": {"value": 1.5e-13, "with_the_methods'_highest_and_lowest_ionisation_energies": [1.5e-13, 1.5e-13]}}, "on_G₀W₀'s_levels": {"G₀W₀_levels_[binding_eV,kinetic_eV,electrons,make-up]": [[7.5, 47.0, 2, "75% Ir 5d, 22% Ir 6s"], [7.8, 57.1, 2, "67% Ir 5d"], [8.3, 56.5, 2, "71% Ir 5d"], [9.0, 63.5, 2, "70% Ir 5d, 23% O 2p"], [9.5, 42.2, 2, "53% C 2p, 26% Ir 5d"], [11.0, 59.9, 2, "54% O 2p, 33% C 2p"], [12.1, 56.2, 2, "52% O 2p, 23% C 2p"], [13.2, 46.2, 2, "48% O 2p, 29% C 2p"], [13.6, 38.7, 2, "41% C 2p, 30% O 2p"], [14.1, 36.2, 2, "54% C 2p, 30% H 1s"], [14.3, 45.1, 2, "45% C 2p, 24% O 2p"], [14.7, 30.9, 2, "55% C 2p, 34% H 1s"], [14.9, 49.8, 4, "53% O 2p, 36% C 2p"], [15.2, 46.7, 2, "45% C 2p, 40% O 2p"], [15.3, 34.9, 2, "51% C 2p, 26% O 2p"], [15.4, 55.6, 2, "37% O 2p, 26% C 2p"], [15.6, 33.8, 2, "57% C 2p, 27% O 2p"], [16.7, 37.4, 2, "51% C 2p, 22% O 2p"], [17.3, 55.2, 2, "48% O 2p, 31% C 2p"], [18.0, 60.0, 2, "40% O 2p"], [18.9, 53.2, 2, "36% O 2p"], [19.8, 48.8, 2, "32% C 2p, 27% C 2s"], [23.0, 38.6, 2, "44% C 2s, 30% C 2p"], [24.3, 41.5, 2, "48% C 2s, 22% C 2p"], [25.1, 45.8, 2, "55% C 2s, 21% C 2p"], [32.1, 71.3, 4, "58% O 2s"], [33.7, 78.1, 2, "58% O 2s"], [58.0, 60.7, 2, "100% Ir 5p", "DFT's"], [59.4, 60.3, 4, "98% Ir 5p", "DFT's"], [102.1, 46.7, 2, "97% Ir 5s", "DFT's"], [281.1, 435.4, 12, "99% C 1s", "DFT's"], [524.0, 793.8, 6, "100% O 1s", "DFT's"]], "BEB_cross_section_Å²": {"8 eV": 0.119, "10 eV": 1.25, "12 eV": 2.74, "15 eV": 5.21, "20 eV": 10.6, "30 eV": 18.4, "50 eV": 25.0, "70 eV": 26.6, "100 eV": 26.2, "200 eV": 21.3, "500 eV": 12.7, "1000 eV": 7.79}, "its_peak": {"eV": 78, "Å²": 26.7}, "BEB_rate_coefficient_for_Maxwellian_electrons_m³_per_s": {"kT = 2 eV": 1.5e-15, "kT = 3 eV": 8.5e-15, "kT = 5 eV": 4.3e-14, "kT = 10 eV": 2e-13}, "agreement": "Its first level, at 7.51 eV, is 2% below ωB97M-V's vertical ionisation energy without its spin–orbit shift. Its peak is 19% above that on Hartree–Fock's levels, and its rate at kT = 3 eV is 50% above theirs."}, "in_ωB97M-V": {"dipole_moment_D": 4.43, "mean_polarisability_Å³": 19.0}, "atoms_in_ωB97X-D3(BJ)_Å": "Ir 0.000 0.000 0.000; C -1.044 -3.302 -2.400; C -0.188 -2.207 -1.816; O -0.817 -1.497 -0.950; C 1.141 -2.061 -2.235; C 2.056 -1.095 -1.779; C 3.458 -1.061 -2.327; O 1.789 -0.207 -0.904; H -1.944 -2.857 -2.851; H -0.506 -3.887 -3.155; H -1.377 -3.969 -1.590; H 1.496 -2.766 -2.987; H 3.636 -1.847 -3.071; H 4.171 -1.174 -1.495; H 3.640 -0.076 -2.783; C -1.571 0.302 0.895; O -2.558 0.494 1.457", "run_times": ["ωB97X-D3(BJ) relaxations of a neutral species, with its vibrations, and its single points in four functionals and with spin–orbit coupling, and its ions at that structure, its Hartree–Fock orbitals and its dipole in small fields, in PySCF (17 atoms): 1,175 s on 16 vCPUs (Intel Xeon).", "ωB97X-D3(BJ) single points of a neutral and its cation, with the neutral's Hartree–Fock orbitals and G0W0 levels, in PySCF (17 atoms): 221 s on 16 vCPUs (AMD EPYC)."]}